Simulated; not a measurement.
{"formula": "NiPt3Cu4", "space_group": "Immm", "property": "magnetocrystalline anisotropy and orbital moments", "method": {"name": "r²SCAN with spin–orbit coupling, in the projected form, by second variation, summed by tetrahedra", "program": "dft", "known_error": "On 20 ferromagnetic metals in our tests, given their measured structures and orders, it had the measured easy direction for 16 and the anisotropy constant within a factor of two for 10, but another order can reverse its sign. r²SCAN has no unique form for spins that can tilt. On 60 random magnets with small cells, in the DFT code but with smearing, older PAW data and coarser k-meshes, the spin–orbit part in its multicollinear form, which we trust less, differed from the projected form's by a median of 21%, and had the other sign for 6. In the projected form, second variation came within 10% of self-consistent runs for 56 of the 58 of those that had both."}, "notes": ["In the calculated order, spins are opposed in all of the Ni–Ni pairs at 3.64 Å and in none at 3.80 Å. The real crystal's pattern can be another.", "With so heavy an element, second variation can be a third off a self-consistent result.", "The anisotropy is for 0 K, and includes the dipolar energy. We haven't tested the orbital moments against measurements.", "An element's sites are numbered as they come in the structure.", "The remaining notes are on the crystal's structure and ground state.", "r²SCAN can give a metal moments that are too large, or that the real one lacks, and can choose the wrong order."], "caution": "The crystal's structure or ground state is in some doubt; see the notes after the results.", "structure": {"cell": {"a": 3.638, "b": 3.802, "c": 14.971}, "sites": [["Ni", "2a", 0, 0, 0], ["Pt", "2c", 0.5, 0.5, 0], ["Pt", "4j", 0.5, 0, 0.1291], ["Cu", "4i", 0, 0, 0.2508], ["Cu", "4j", 0.5, 0, 0.37]], "relaxed_in": "r²SCAN", "starting_structure": "a calculated one from the Alexandria database"}, "values": {"anisotropy_constant_MJ_per_m3": 1.13, "anisotropy_energy_meV_per_magnetic_atom": 0.73, "easy_axis": "b", "hard_axis": "[1 0 0.15]", "direction_is_clear_of_the_k_point_error": true, "orbital_moments_μB": {"spins along b": {"Ni": -0.004, "Pt2": 0.003}, "spins along [1 0 −0.39]": {"Ni": 0.026, "Pt2": 0.004}}}, "ground_state": {"method": "r²SCAN", "program": "dft", "energy_above_hull_meV_per_atom": 31, "magnetic_order": "antiferromagnetic", "kind_of_order_is_decided_in_this_method": false}, "notes_on_the_results": {"notes": ["Spin–orbit coupling is added to the collinear state by second variation. In r²SCAN the spin moments within atomic spheres are Ni ±1.04 μB.", "The easiest direction is b. Spins along [1 0 −0.39] cost 0.73 meV per magnetic atom more, and along [1 0 0.15], the hardest, 3.27. The barrier between the first two is K = 1.13 MJ/m³, to within about 0.05 from the k-points and how they are summed. The order has less symmetry than the crystal, and this is for the domain whose spins are reversed by the shortest step along [1 1 −1] and kept by that along [111].", "In meV per magnetic atom, the energy along [1 0 −0.39] less that along b is made of +0.74 from spin–orbit coupling in second variation with smearing, −0.01 from removing the smearing and +0.00 from the dipolar fields between the atoms (without a sample's shape). Half the change in each element's spin–orbit energy is Ni −0.44, Pt +0.77, Cu +0.00. That splits what two elements cause together equally between them, and would add up to the first part if second order were exact. Here the shares add up to +0.32, which is far from it, so they are at best a rough guide to which element causes the anisotropy.", "Orbital moments are means over a site's atoms, projected on orthogonalised (Löwdin) atomic orbitals, in second variation, and positive where parallel to the atom's spin.", "The dipolar part is summed over the spin density of the run without spin–orbit coupling. It leaves out each atom's field on itself, taking an atom to be all the points that lie nearest to it.", "In its projected form, r²SCAN sees the spin density only along the direction that is being tested, so a tilt of the spins away from that direction has no exchange field.", "The finest k-mesh has 5,400 points. The directions' energies are summed on it by tetrahedra, which have no smearing but converge more slowly with the k-mesh. The density, the spin and orbital moments and the elements' shares have a Gaussian smearing of 0.1 eV. The PAW data and the cutoff, of 627 eV, are the defaults of the DFT code.", "The remaining notes are on the crystal's structure and ground state.", "The magnetic order is undecided, since the lowest states are too close to rank with confidence.", "In its magnetic order, a distortion shifts atoms by up to 0.01 Å, which is averaged out in the structure that is given."]}, "run_times": {"this_property": ["r²SCAN single point (16 atoms, 200 k-points, spin-polarised): 2.1 min on 8 vCPUs (Intel Xeon).", "NumPy and SciPy, dipolar sum over the spin density: 8 s on 8 vCPUs (Intel Xeon).", "r²SCAN single point with force-theorem magnetic anisotropy, continued from the converged state, 2 runs (16 atoms, 200 k-points, spin-polarised): 18 min (1,600-point k-mesh for the non-self-consistent bands) and 31 min (5,400-point k-mesh for the non-self-consistent bands) on 8 vCPUs (Intel Xeon).", "Together these used 6.9 vCPU-hours."]}}